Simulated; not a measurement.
{"formula": "SrZn2Ge2", "space_group": "I4/mmm", "property": "phonon-limited electrical resistivity", "method": {"name": "An attempt at harmonic phonons and their coupling to the electrons by linear response in r²SCAN, without spin–orbit coupling", "program": "dft", "known_error": "In our tests, several metals that have been made had an imaginary phonon in PBEsol, and of the 48 that didn't, three had one in r²SCAN."}, "values": {"resistivity_300K_microohm_cm": null}, "structure": {"cell": {"a": 4.394, "c": 10.498}, "sites": [["Sr", "2a", 0, 0, 0], ["Zn", "4d", 0, 0.5, 0.25], ["Ge", "4e", 0, 0, 0.3794]], "relaxed_in": "r²SCAN", "starting_structure": "a calculated one from the Materials Project"}, "ground_state": {"method": "r²SCAN", "program": "dft", "energy_above_hull_meV_per_atom": 0, "magnetic_order": "none"}, "notes_on_the_results": {"notes": ["No value is given. In r²SCAN it has an imaginary harmonic phonon, of 4.3i meV at Γ. The crystal may distort, or be held by its atoms' own motion, or the functional may be wrong. A mode this small can also come from too few k-points. Over the two modes of that frequency, Ge has 57% of the atoms' mean square displacement and Zn 43%. That displacement is 100% in the plane of a and b. Of the mean square motion between Ge and its nearest neighbours (Zn and Ge), nearly all is across the bonds. The run stops at the first phonon past about 2.5i meV, so any that it hadn't reached may be more strongly imaginary."]}, "run_times": {"this_property": ["r²SCAN single point, 2 runs (5 atoms): 5 s (128 k-points) and 8 s (864 k-points) on 4 vCPUs (AMD EPYC).", "r²SCAN relaxation (5 atoms, 400 k-points, 2 steps): 9 s on 4 vCPUs (AMD EPYC).", "r²SCAN DFPT electron–phonon coupling with its ground state, Boltzmann resistivity and Eliashberg equations, stopped early after an imaginary phonon (5 atoms, 432 k-points, 16-point q-mesh): 2.2 min on 16 vCPUs (AMD EPYC).", "Together these used 37 vCPU-minutes."]}}